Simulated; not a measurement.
{"formula": "CuFeV2O7", "space_group": "C2", "property": "band gap", "method": {"name": "HSE06, without phonons or spin–orbit coupling", "program": "dft", "known_error": "In our tests on 44 magnetic insulators of 3d metals, HSE06 missed the measured gap, mostly an edge of absorption, by 0.7 eV on average, and was usually too wide."}, "notes": ["Whether the gap is direct is judged in the zone of the magnetic cell, which is twice as large as the crystal's primitive cell and folds its bands.", "HSE06 can hold up moments and open a false gap in a compound that is really a metal, as many with one d electron or a mixed valence are.", "The remaining notes are on the crystal's structure and ground state.", "r²SCAN binds monovalent Cu in oxides too weakly against divalent Cu and the metal, by about 0.1 eV for each Cu atom in our test against measurement. So it makes Cu₂O unstable against CuO and Cu, though the real one is stable.", "r²SCAN+U can choose the wrong magnetic order, or give one to a crystal that really has none."], "values": {"band_gap_eV": 1.37, "gap_type": "indirect, but nearly direct", "least_direct_gap_eV": 1.39, "sizes_of_the_largest_moments_within_atomic_spheres_μB": {"Fe": 4.0}}, "structure": {"cell": {"a": 6.806, "b": 8.171, "c": 4.951, "beta": 105.97}, "sites": [["Cu", "2a", 0, 0, 0], ["Fe", "2a", 0, 0.3726, 0], ["V", "4c", 0.2161, 0.7196, 0.4058], ["O", "2b", 0, 0.7921, 0.5], ["O", "4c", 0.0966, 0.1917, 0.2797], ["O", "4c", 0.158, 0.5353, 0.2584], ["O", "4c", 0.2493, 0.8609, 0.1612]], "relaxed_in": "r²SCAN+U (U = 2.5 eV on Fe and 1 eV on V)", "starting_structure": "a calculated one from the Open Quantum Materials Database"}, "ground_state": {"method": "r²SCAN+U", "program": "dft", "energy_above_hull_meV_per_atom": 12, "band_gap_eV": 0.56, "magnetic_order": "antiferromagnetic"}, "run_times": {"this_property": ["HSE06 single point with band energies (22 atoms, 36 k-points, bands at 6 k-points, spin-polarised): 64 s on 16 vCPUs (AMD EPYC)."]}}